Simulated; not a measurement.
{"formula": "TaIr3Ga2", "space_group": "P4/mmm", "property": "Bader charges", "method": {"name": "r²SCAN, with Bader's analysis of the density", "program": "our DFT code", "known_error": "In our tests on over 100 crystals, our DFT code's and VASP's mean charges of an element differed by 0.01 e in the median, and by about 0.3 e at most, in perchlorates, where our DFT code's match a calculation with all the electrons."}, "notes": ["Sites are numbered by element in the order of the structure's list, and are given only where an element's atoms differ by 0.05 e or more.", "A Bader charge is not an oxidation state: in a salt it's usually smaller, and in an alloy it also counts how the atoms share the space.", "Our own script averages the atoms' charges, and gives any maximum of the density on a bond between two like atoms of a non-metal or metalloid to those atoms.", "Electrons between the atoms, as in an electride, count as an atom's unless the density has a maximum there.", "The values leave out spin–orbit coupling."], "values": {"mean_charges_e": {"Ta": 1.38, "Ir": -1.04, "Ga": 0.87}, "charges_of_unlike_sites_e": {"Ir1": -0.9, "Ir2": -1.1}, "mean_basin_volumes_Å3": {"Ta": 12.9, "Ir": 18.2, "Ga": 9.6}}, "structure": {"cell": {"a": 2.917, "c": 10.178}, "sites": [["Ta", "1a", 0, 0, 0], ["Ir", "1d", 0.5, 0.5, 0.5], ["Ir", "2h", 0.5, 0.5, 0.1875], ["Ga", "2g", 0, 0, 0.3424]], "relaxed_in": "r²SCAN", "starting_structure": "a calculated one from the Alexandria database"}, "ground_state": {"method": "r²SCAN", "program": "our DFT code", "energy_above_hull_meV_per_atom": 50, "magnetic_order": "none"}, "run_times": {"this_property": ["Our DFT code, r²SCAN single point with Bader charges (6 atoms, 972 k-points): 22 s on 4 vCPUs (Intel Xeon)."]}}